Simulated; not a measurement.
{"formula": "PrAu2Al2", "space_group": "P4/nmm", "property": "orbital make-up of the electronic states", "method": {"name": "r²SCAN, with Löwdin's projections of the states", "program": "our DFT code", "known_error": "In our tests on 61 crystals, our DFT code and VASP agreed within 0.05 eV on a centre and 1 point on a share nine times in ten, but another choice of orbitals often changes a share by 10 to 60% of itself, and typically moves a centre by 0.1 eV, or by 0.3 for an early metal's d and 0.7 for a metal's p."}, "notes": ["Our DFT code projects the states on free atoms' orbitals, made orthogonal by Löwdin's method, and our own script averages over energy, so counts and shares are approximate.", "A shell's centre is the mean energy of the middle 80% of its filled states, over all its element's atoms, and its marks are the means around their 10% and 90% points. Its count includes its share of the bonds, so a formally empty shell has one too.", "Energies are from the Fermi level, and states are counted down to −12 eV, or −17 for Pr 5d and Al 3p. A shell may have gaps between its marks, so its centre is a mean and needn't be a level. Weight in a distant band can pull a mark far out, and the centre too.", "Densities of states are of both spins, and are converged to about 5%, except beside narrow peaks and in dips. Those at the Fermi level are averaged over about 0.1 eV, so beside a steep edge they take in its tail.", "The rest of the states lies in shells that aren't named, such as most elements' outer s, or in no orbital, as between the atoms. Most metals' empty p shells aren't projected on, so their neighbours' counts and shares take in part of that weight.", "The d shell of Pr is wide enough to take in part of the neighbours' states, so its weight in the filled states and at the Fermi level can be too high.", "These states are calculated without spin–orbit coupling, which would split Au 5d.", "The remaining notes are on the crystal's structure and ground state.", "Pr is calculated as trivalent, with its 4f electrons held in the core, so their moment and levels are left out. Its PAW file is pslibrary's, regenerated with an added f projector that was set by agreement with VASP.", "The ground state's values with spin–orbit coupling are our DFT code's without it, plus the changes that VASP finds in r²SCAN, since our DFT code can't add it with our PAW files that hold 4f electrons in the core."], "values": {"filled_shells": {"Pr 5d": {"electrons_per_atom": 2.2, "centre_eV": -2.19, "lower_mark_eV": -6.5, "upper_mark_eV": -0.2}, "Au 5d": {"electrons_per_atom": 9.6, "centre_eV": -5.42, "lower_mark_eV": -6.5, "upper_mark_eV": -4.1}, "Al 3p": {"electrons_per_atom": 2.4, "centre_eV": -3.09, "lower_mark_eV": -6.9, "upper_mark_eV": -0.5}}, "states_at_the_fermi_level_per_eV_per_atom": 0.47, "mean_states_per_eV_per_atom_in_ranges_from_the_fermi_level": {"−1.5 to 0 eV": 0.53, "−0.3 to 0 eV": 0.48, "0 to 0.3 eV": 0.44, "0 to 1.5 eV": 0.33}, "shares_at_the_fermi_level_percent": {"Pr 5d": 43, "Al 3p": 35, "Au 5d": 9, "the rest": 13}, "states_at_the_fermi_level_per_eV_per_atom_of_its_element": {"Pr 5d": 1.01, "Au 5d": 0.1, "Al 3p": 0.41}}, "structure": {"origin_choice": 2, "cell": {"a": 4.416, "c": 10.448}, "sites": [["Pr", "2c", 0.25, 0.25, 0.2494], ["Au", "2a", 0.75, 0.25, 0], ["Au", "2c", 0.25, 0.25, 0.6296], ["Al", "2b", 0.75, 0.25, 0.5], ["Al", "2c", 0.25, 0.25, 0.87]], "relaxed_in": "r²SCAN", "starting_structure": "a calculated one from the Materials Project"}, "ground_state": {"method": "r²SCAN", "program": "our DFT code", "energy_above_hull_meV_per_atom": 0, "magnetic_order_without_4f_moments": "none"}, "notes_on_the_results": {"notes": ["Within 1.5 eV of the Fermi level the density of states, per eV and atom and averaged over about 0.1 eV, is highest (0.68) at −0.85 eV. It stays above half of that from −1.58 to +0.38 eV, which reaches beyond those 1.5 eV. Within 1.5 eV of the Fermi level it is lowest (0.23) at the upper end of that range."]}, "run_times": {"this_property": ["Our DFT code, r²SCAN single point with density of states (10 atoms, 256 k-points, 1,575-point k-mesh for the density of states): 14 s on 16 vCPUs (AMD EPYC)."]}}